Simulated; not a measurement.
{"formula": "Mo", "space_group": "Im-3m", "property": "relaxed structure and ground state", "method": {"name": "rVV10", "program": "VASP 6.6.1", "in_general": "The crystal is relaxed with density functional theory in VASP, a plane-wave PAW code, using rVV10, a nonlocal van der Waals functional, with spin. DFT starts from a learned potential's guess (PET-MAD or PET-OMat) where that lies near the starting structure, and from the starting structure too where the guess goes far. A few collinear magnetic orders are tried wherever a moment survives, and the relaxation keeps the starting symmetry unless such an order lowers it. All this is at 0 K, for perfectly ordered crystals, without zero-point energy, spin–orbit coupling or a Hubbard U. VASP gives the energies, forces and stresses, and our own optimiser moves the atoms and the cell, with the stress corrected for the finite cutoff."}, "values": {"volume_Å3_per_atom": 16.17, "density_g_per_cm3": 9.85, "formation_energy_eV_per_atom": 0.0, "band_gap_eV": 0.0, "magnetic_order": "none"}, "structure": {"cell": {"a": 3.186}, "sites": [["Mo", "2a", 0, 0, 0]], "relaxed_in": "rVV10", "starting_structure": "a measured one from the Crystallography Open Database", "before_relaxation": {"space_group": "Im-3m", "cell": {"a": 3.146}, "sites": [["Mo", "2a", 0, 0, 0]]}}, "measured": ["Measured at an unlisted temperature: a = 3.146 Å (Bernuy-Lopez et al., Chemistry of Materials, 2007; COD 4001313). The relaxed volume is 3.9% larger."], "notes_on_the_results": {"notes": ["Relaxed Mo: space group Im-3m, 1 atom in the primitive cell, 16.17 Å³ per atom, 9.85 g/cm³", "Neighbours: Mo has 14 Mo (8 at 2.76 and 6 at 3.19 Å).", "Formation energy: 0.000 eV per atom, from bcc Mo (space group Im-3m).", "Magnetism: no moments. No lower state came from starting with parallel or opposed spins.", "Band gap (rVV10): none, so it is a metal. The density of states at the Fermi level, averaged over about 0.1 eV, is 0.61 per eV per atom."]}, "run_times": {"this_calculation": ["VASP, rVV10 single point, 5 runs (light settings): from 8 s (1 atom, 14×14×14 k-mesh) to 45 s (2 atoms, 1,372 k-points, spin-polarised) on 16 vCPUs, summing to 1.8 min.", "The learned potential PET-OMat, finite-difference Hessian to precondition DFT's relaxation, 2 runs (1 atom): 8 s each on 4 vCPUs (Intel Xeon).", "VASP, rVV10 relaxation, 2 runs (1 atom): 24 s (14×14×14 k-mesh, 2 steps) and 39 s (19×19×19 k-mesh, 3 steps) on 16 vCPUs.", "VASP, rVV10 single point with band energies (1 atom, 14×14×14 k-mesh, bands at 232 k-points): 15 s on 16 vCPUs (AMD EPYC).", "Together these used 51 vCPU-minutes."]}}